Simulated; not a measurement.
{"formula": "Cs2KCu3P2", "space_group": "R-3m", "property": "electric field gradients and quadrupole couplings", "method": {"name": "r²SCAN+rVV10", "program": "dft", "known_error": "In our tests on 74 crystals, 83 quadrupole couplings of various elements lay typically 10% from the measured ones, and within 25% four times in five, though small ones can be far off."}, "notes": ["The gradients are for atoms at rest. Vzz is the tensor's principal value of largest size. A coupling is the size of eQVzz/h, for the isotope's tabulated quadrupole moment Q (Stone, IAEA, INDC(NDS)-0833, 2021).", "The remaining notes are on the crystal's structure and ground state.", "The gap in r²SCAN+rVV10 is typically 20 to 30% too narrow, by our tests."], "values": {"sites": {"Cs": {"Vzz_1e21_V_per_m2": 2.56, "asymmetry": 0.0, "isotope": "133Cs", "quadrupole_coupling_size_MHz": 0.212, "highest_NQR_line_MHz": 0.046}, "K": {"Vzz_1e21_V_per_m2": -1.89, "asymmetry": 0.0, "isotope": "39K", "quadrupole_coupling_size_MHz": 2.76, "highest_NQR_line_MHz": 1.38}, "Cu": {"Vzz_1e21_V_per_m2": -10.8, "asymmetry": 0.13, "Vzz_axis": "towards a neighbouring P", "isotope": "63Cu", "quadrupole_coupling_size_MHz": 57.4, "highest_NQR_line_MHz": 28.8}, "P": {"Vzz_1e21_V_per_m2": -0.188, "asymmetry": 0.0}}}, "structure": {"cell": {"a": 6.097, "c": 20.163}, "sites": [["Cs", "6c", 0, 0, 0.4074], ["K", "3a", 0, 0, 0], ["Cu", "9d", 0.5, 0, 0.5], ["P", "6c", 0, 0, 0.2339]], "relaxed_in": "r²SCAN+rVV10", "starting_structure": "a calculated one from the Open Quantum Materials Database"}, "ground_state": {"method": "r²SCAN+rVV10", "program": "dft", "energy_above_hull_meV_per_atom": 69, "magnetic_order": "none"}, "notes_on_the_results": {"notes": ["Among the atoms of Cu, Vzz lies along 3 different directions.", "By Löwdin's projections, Cu's d orbitals hold 9.76 electrons, and dxy + dx²−y² − (dxz + dyz)/2 − dz² is +0.13, with z along the axis of Vzz. These counts move charge from anions to cations, so they compare only between sites with like neighbours, and to about 0.03 electron. A positive imbalance makes Vzz more positive, but uneven p orbitals, which aren't counted, often outweigh it."]}, "run_times": {"this_property": ["r²SCAN+rVV10 single point with electric field gradients (8 atoms, 196 k-points): 18 s on 4 vCPUs (Intel Xeon).", "r²SCAN+rVV10 single point (8 atoms, 196 k-points): 33 s on 4 vCPUs (Intel Xeon).", "Together these used 3.4 vCPU-minutes."]}}